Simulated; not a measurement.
{"material": "Im-3m Cr(110) on Im-3m Fe(110)", "family": "joints between two conductors", "design": {"substrate": "Fe", "film": "Cr", "fit": 1}, "method": "One abrupt interface between two stoichiometric slabs in vacuum, at 0 K, with the film strained to the substrate. Indices are on the axes of each space group's standard setting. Each crystal was relaxed beforehand in r²SCAN+rVV10 in VASP. The learned potential PET-MAD ranked its faces and endings, and with D3 chose the arrangement, and but for magnetic metals and some other magnets set the film's thinning and inner displacements and each slab's far face, which DFT holds as they are. r²SCAN+rVV10 in our DFT code (PAW, 480 eV, dipole correction) relaxed up to 6 Å on each side of the interface, and the same atoms of each slab alone, for up to three pairs of endings. The values are those of the pair with the highest work of separation less the cost of its two cuts, which is the potential's less what the bare slabs gain in DFT.", "check_against_measurements": {"summary": "The works were compared with published values for 30 pairs. The 6 pairs of solid elements, whose values rest on estimated surface energies, were 0.27 J/m² off (root mean square), but the 24 of a metal on a carbide, nitride or boride, mostly measured as liquid drops and then raised by 28% (the median by which the solid metals' calculated surface energies exceed their liquids' measured surface tensions), were 1.3 J/m² too high on average, and their differences hardly beat predicting none (1.15 against 1.26 J/m²). The work functions of 41 faces, nearly all of elements, were 0.31 eV off, and 0.11 eV too low on average. Works between other compounds, and the distance, are unchecked. About a fifth of the library was added after this comparison: most of its magnets, ordered alloys and semimetals, every crystal of over 24 atoms, and those with Pr, Nd or a noble gas.", "properties": {"work of separation": {"bar": "missed, with an error in a change of 1.18 J/m², against a bar of 0.45 and 1.44 for predicting no change", "least_change_taken_as_resolved": "1.45 J/m²"}, "contact potential": {"bar": "missed, with an error in a change of 0.41 eV, against a bar of 0.30 and 0.82 for predicting no change", "least_change_taken_as_resolved": "0.45 eV"}}}, "warnings": ["r²SCAN makes chromium's moments several times too large, and its real order is a spin-density wave, so these values needn't be real chromium's.", "Only one relative direction of the two magnets' spins was tried.", "Chromium's calculated lattice constant is 2.3% over the measured one, so the strains aren't real chromium's.", "Nothing tests how far the two crystals would react in time, or whether this interface could be grown. Other faces, endings or oxygen contents can give very different values."], "substrate": {"formula": "Fe", "space_group": "Im-3m", "lattice_lengths_A": [2.855, 2.855, 2.855], "face": "(110)", "cells_in_the_ending": 1, "outer_planes_before_relaxing": "Fe, Fe at 2.0 Å", "bare_work_function_eV": 5.02}, "film": {"formula": "Cr", "space_group": "Im-3m", "lattice_lengths_A": [2.951, 2.951, 2.951], "face": "(110)", "cells_in_the_ending": 1, "outer_planes_before_relaxing": "Cr₂, Cr₂ at 2.1 Å", "space_group_note": "The group is that without the spins. The cell was relaxed in a magnetic order of lower symmetry.", "note": "The lattice lengths are the unstrained crystal's, and the bare levels the strained film's.", "bare_work_function_eV": 5.03}, "fit": "1 cell of Cr(110) on 2 of Fe(110), with [001] along [001], in 11.5 Å² and 24 atoms; the film is strained by −3.2% and −3.2% in the plane and +3.6% along its normal", "values": {"work_of_separation_J_per_m2": 5.65, "shortest_distance_across_A": 2.52, "contact_potential_eV": 0.01}, "standard_errors": {}, "definitions": {"work_of_separation_J_per_m2": "The energy to part the interface into two relaxed slabs, with the film still strained.", "shortest_distance_across_A": "The shortest distance between an atom of the substrate and one of the film.", "contact_potential_eV": "The film's work function less the substrate's, on the bare faces that join."}, "search": ["the learned potential PET-MAD, with D3's dispersion, relaxed 32 placings, and has a work of separation of 7.92 J/m² for this one", "Cr ends, before relaxing and in one cell of its face, in Cr₂, Cr₂ at 2.1 Å", "the potential has no spin, and was given Cr in place of Fe and V in place of Cr", "in the search, ferromagnetic Fe kept its bulk's structure throughout", "in the search, magnetic Cr kept its bulk's structure throughout"], "other_endings": [], "bonding": "shortest distance across 2.52 Å (Cr–Fe, the film's atom first); contacts within 1.17 times their covalent radii and 0.7 Å of both atoms' shortest: Cr–Fe 69.4 per nm² at 2.52–2.93 Å", "magnetism": ["bulk Cr is antiferromagnetic, with 2.7 µB on Cr, which came lowest from 3 collinear starts in VASP's r²SCAN before it was relaxed, by 293 meV for each magnetic atom; longer and non-collinear orders weren't tried, and the real crystal's may differ", "in our DFT code's spheres, which differ from VASP's, its magnetic atoms nearest the interface have 2.1 to 2.2 µB on Cr, against 2.8 µB on Cr at the bare face; inside the slab they have 2.3 µB on Cr", "Cr's cells are counted as magnetic ones, and its slab's moments needn't cancel", "with spins started as in the bulk, the joined cell has 31.4 µB, and its parts 32.5"], "moments_of_the_structures_atoms_bohr_magnetons": [2.95, 2.77, 2.79, 2.8, 2.7, 2.65, 2.95, 2.78, 2.78, 2.77, 2.81, 2.7, 2.8, -2.82, 2.36, -2.37, 2.26, -2.28, 2.2, -2.21, 2.16, -2.18, 2.06, -2.25], "structure": {"cell_A": [[1.648, 2.331, 0.0], [-3.297, 2.331, 0.0], [0.0, 0.0, 36.0]], "symbols": "Fe Fe Fe Fe Fe Fe Fe Fe Fe Fe Fe Fe Cr Cr Cr Cr Cr Cr Cr Cr Cr Cr Cr Cr", "substrate_atoms": 12, "positions_from_the_learned_potential_A": [[0.82, 1.17, 6.52], [0.0, 0.0, 8.54], [-2.47, 3.5, 10.56], [0.0, 0.0, 12.58], [-2.47, 3.5, 14.6], [0.0, 0.0, 16.62], [-0.0, 3.5, 6.52], [-0.82, 2.33, 8.54], [-0.0, 3.5, 10.56], [-0.82, 2.33, 12.58], [-0.0, 3.5, 14.6], [-0.82, 2.33, 16.62], [-0.83, 2.33, 29.48], [1.64, 2.33, 29.48], [0.82, 1.17, 27.32], [-0.01, 3.5, 27.32], [-0.83, 2.33, 25.15], [1.64, 2.33, 25.15], [0.82, 1.17, 22.99], [-0.01, 3.5, 22.99], [-0.83, 2.33, 20.83], [1.64, 2.33, 20.83], [0.82, 1.17, 18.67], [-0.01, 3.5, 18.67]], "relaxed_positions_A": [[0.82, 1.17, 6.52], [0.0, 0.0, 8.54], [-2.47, 3.5, 10.56], [-0.0, 0.0, 12.59], [-2.47, 3.5, 14.61], [-0.0, 0.0, 16.59], [0.0, 3.5, 6.52], [-0.82, 2.33, 8.54], [0.0, 3.5, 10.56], [-0.82, 2.33, 12.57], [-0.0, 3.5, 14.6], [-0.83, 2.33, 16.64], [-0.83, 2.34, 29.36], [1.64, 2.34, 29.36], [0.81, 1.17, 27.19], [-0.01, 3.5, 27.19], [-0.83, 2.34, 25.03], [1.64, 2.34, 25.03], [0.81, 1.17, 22.92], [-0.01, 3.5, 22.93], [-0.83, 2.34, 20.83], [1.64, 2.34, 20.81], [0.82, 1.17, 18.73], [-0.01, 3.5, 18.72]], "largest_force_eV_per_A": 0.047}, "run_times": ["structure search with the learned potential PET-MAD and D3 (24 atoms): 45 s on 16 vCPUs (AMD EPYC).", "r²SCAN+rVV10 relaxation of a slab in our DFT code, 3 runs (12 to 24 atoms): 24 to 87 s each on 16 vCPUs (AMD EPYC).", "r²SCAN+rVV10 single point of a slab in our DFT code, 3 runs (12 to 24 atoms): 23 to 143 s each on 16 vCPUs (AMD EPYC)."]}